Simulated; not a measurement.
{"series": "Mo((CH3)3CN)2(CH3NCH2)(N(CH3)2)* → Mo((CH3)3CN)2(N(CH3)2)* + CH3NCH2*, on the clean faces of conductors", "what_changes": "the face", "about": "These values are gathered from the members' own records, and the series may have further members that aren't given here. A pair of members is compared in the methods that have both. The methods disagree on it if two put it in opposite orders, each by more than any stated margin, and it's otherwise too close to tell if one is within that margin. Signs are counted likewise. A percentage is null where the mean size is within the margin. Agreement between methods doesn't show that they're right.", "quantities": [{"quantity": "the reaction's energy, in eV", "methods_and_checks": ["Plane-wave PAW DFT. rev-vdW-DF2 made the structures and vibrations, from starts that learned potentials proposed, and r²SCAN+rVV10, optB88-vdW and RPBE are single points on those structures. optB88-vdW is close kin to rev-vdW-DF2, so their agreement shows little, and RPBE has no dispersion, so it binds large fragments too weakly. A star marks what is adsorbed. Each fragment is alone in its cell on a clean face, where a film that grows is crowded and rough. Energies are electronic, with no zero-point energy unless they say so. Against 9 binding energies of H, O and small molecules on Ru, Rh and Ir, derived from measurements, the mean absolute error was 0.33 eV (29% of the mean size) in rev-vdW-DF2, 0.49 (43%) in r²SCAN+rVV10, 0.33 (29%) in optB88-vdW and 0.29 (25%) in RPBE. In rev-vdW-DF2, all of them were too strong. RPBE's error is mostly that of NH₃ and two alkanes, which it binds too weakly or not at all. In rev-vdW-DF2, 7 differences between them of over 0.2 eV (0.61 on average) were 25% off, and 100% had the right sign. So rev-vdW-DF2 missed our pass mark (0.2 eV and 25%, with differences under 50% off and 85% right in sign). Trends between faces are barely tested. No measured case had a halogen, a precursor or a large ligand, or was on Mo or a compound. In all 26 whole reactions that were checked against tabulated enthalpies (of metal halides, carbonyls and RuO₄), all four methods put the way from the gaseous precursor to the film too far uphill, by a mean 1.6 to 1.9 eV a molecule (47% to 57% of the mean size). Their spread doesn't show this error, and how it's shared among the steps is unknown."], "members": [{"member": "Mo(110)", "rev-vdW-DF2": -0.96, "r²SCAN+rVV10": -1.1, "optB88-vdW": -0.8, "RPBE": -0.71}, {"member": "Mo(111)", "rev-vdW-DF2": -1.24, "r²SCAN+rVV10": -1.22, "optB88-vdW": -1.33, "RPBE": -2.09}, {"member": "Mo(321)", "rev-vdW-DF2": -1.39, "r²SCAN+rVV10": -1.46, "optB88-vdW": -1.39, "RPBE": -1.8}, {"member": "Mo₃Si(110)", "rev-vdW-DF2": -0.69, "r²SCAN+rVV10": -0.8, "optB88-vdW": -0.61, "RPBE": -0.89}, {"member": "Mo₅Si₃(110)", "rev-vdW-DF2": -1.6, "r²SCAN+rVV10": -1.67, "optB88-vdW": -1.62, "RPBE": -1.84}, {"member": "hexagonal MoSi₂(10-11)", "rev-vdW-DF2": -1.21, "r²SCAN+rVV10": -1.44, "optB88-vdW": -1.21, "RPBE": -1.45}, {"member": "tetragonal MoSi₂(110)", "rev-vdW-DF2": -1.46, "r²SCAN+rVV10": -1.67, "optB88-vdW": -1.41, "RPBE": -1.66}, {"member": "tetragonal MoSi₂(112)", "rev-vdW-DF2": -1.23, "r²SCAN+rVV10": -1.3, "optB88-vdW": -1.16, "RPBE": -1.15}, {"member": "β-Mo₂N(001)", "note": "Mo((CH3)3CN)2(CH3NCH2)(N(CH3)2)* had the program's warning on its electronic state: density in vacuum. Mo((CH3)3CN)2(N(CH3)2)* had the program's warning on its electronic state: density in vacuum.", "rev-vdW-DF2": -0.69, "r²SCAN+rVV10": -0.57, "optB88-vdW": -0.6, "RPBE": -1.11}], "agreement": {"margin": 0.05, "all methods but RPBE": {"on_each_member's_sign": {"agree": 9, "disagree": 0}, "on_each_pair's_order": {"agree": 29, "disagree": 2, "too_close_to_tell": 5}}, "all methods": {"on_each_member's_sign": {"agree": 9, "disagree": 0}, "on_each_pair's_order": {"agree": 22, "disagree": 9, "too_close_to_tell": 5}}, "r²SCAN+rVV10 against rev-vdW-DF2": {"on_each_member's_sign": {"agree": 9, "disagree": 0}, "on_each_pair's_order": {"agree": 30, "disagree": 0, "too_close_to_tell": 6}, "mean_difference": -0.0844, "mean_absolute_difference_as_percent_of_the_mean_size": 9.9, "mean_absolute_difference_in_changes_between_members_as_percent_of_their_mean_size": 33.2}, "optB88-vdW against rev-vdW-DF2": {"on_each_member's_sign": {"agree": 9, "disagree": 0}, "on_each_pair's_order": {"agree": 31, "disagree": 0, "too_close_to_tell": 5}, "mean_difference": 0.0378, "mean_absolute_difference_as_percent_of_the_mean_size": 5.3, "mean_absolute_difference_in_changes_between_members_as_percent_of_their_mean_size": 22.8}, "RPBE against rev-vdW-DF2": {"on_each_member's_sign": {"agree": 9, "disagree": 0}, "on_each_pair's_order": {"agree": 24, "disagree": 6, "too_close_to_tell": 6}, "mean_difference": -0.248, "mean_absolute_difference_as_percent_of_the_mean_size": 27.6, "mean_absolute_difference_in_changes_between_members_as_percent_of_their_mean_size": 93.0}}}, {"quantity": "the barrier, as the rise from the reactants to the highest of them, the top and the products, in eV", "methods_and_checks": ["Plane-wave PAW DFT. rev-vdW-DF2 made the structures and vibrations, from starts that learned potentials proposed, and r²SCAN+rVV10, optB88-vdW and RPBE are single points on those structures. optB88-vdW is close kin to rev-vdW-DF2, so their agreement shows little, and RPBE has no dispersion, so it binds large fragments too weakly. A star marks what is adsorbed. Each fragment is alone in its cell on a clean face, where a film that grows is crowded and rough. Energies are electronic, with no zero-point energy unless they say so. Against 15 barriers of small molecules on Ru, Rh, Ir and NiAl, derived from measurements (three are those of functionals that match molecular beams, one of them RPBE), the mean absolute error was 0.41 eV (46% of the mean size) in rev-vdW-DF2, 0.50 (55%) in r²SCAN+rVV10, 0.35 (39%) in optB88-vdW and 0.16 (18%) in RPBE. On average rev-vdW-DF2 put the 7 from the gas 0.56 eV (77%) too low, the 5 splittings on the surface 0.29 eV (31%) too low and the 3 recombinations 0.28 eV (22%) too high. In rev-vdW-DF2, 29 differences between them of over 0.2 eV (0.87 on average) were 58% off, and 86% had the right sign. So rev-vdW-DF2 missed our pass mark (0.2 eV and 25%, with differences under 50% off and 85% right in sign). RPBE met it. Trends between faces are barely tested. No measured case had a halogen, a precursor or a large ligand, or was on Mo or a silicide. In all 26 whole reactions that were checked against tabulated enthalpies (of metal halides, carbonyls and RuO₄), all four methods put the way from the gaseous precursor to the film too far uphill, by a mean 1.6 to 1.9 eV a molecule (47% to 57% of the mean size). Their spread doesn't show this error, and how it's shared among the steps is unknown."], "members": [{"member": "Mo(110)", "rev-vdW-DF2": 0.48, "r²SCAN+rVV10": 0.47, "optB88-vdW": 0.51, "RPBE": 0.69}, {"member": "Mo(111)", "rev-vdW-DF2": 0.16, "r²SCAN+rVV10": 0.13, "optB88-vdW": 0.16, "RPBE": 0.05}, {"member": "Mo(321)", "rev-vdW-DF2": 0.55, "r²SCAN+rVV10": 0.54, "optB88-vdW": 0.49, "RPBE": 0.36}, {"member": "Mo₃Si(110)", "rev-vdW-DF2": 0.36, "r²SCAN+rVV10": 0.38, "optB88-vdW": 0.37, "RPBE": 0.3}, {"member": "Mo₅Si₃(110)", "rev-vdW-DF2": 0.22, "r²SCAN+rVV10": 0.22, "optB88-vdW": 0.22, "RPBE": 0.14}, {"member": "hexagonal MoSi₂(10-11)", "note": "On the lowest proposed path DFT couldn't converge this step's saddle, so the barrier is only an estimate, which may be too high or too low.", "rev-vdW-DF2": 0.81, "r²SCAN+rVV10": 0.87, "optB88-vdW": 0.81, "RPBE": 0.69}, {"member": "tetragonal MoSi₂(110)", "rev-vdW-DF2": 0.41, "r²SCAN+rVV10": 0.39, "optB88-vdW": 0.37, "RPBE": 0.12}, {"member": "tetragonal MoSi₂(112)", "rev-vdW-DF2": 0.38, "r²SCAN+rVV10": 0.48, "optB88-vdW": 0.32, "RPBE": 0.61}, {"member": "β-Mo₂N(001)", "note": "On the lowest proposed path DFT found no saddle, and its products relaxed straight back to the reactants. The path may rise further, so the barrier is a lower bound for it. Mo((CH3)3CN)2(CH3NCH2)(N(CH3)2)* had the program's warning on its electronic state: density in vacuum. Mo((CH3)3CN)2(N(CH3)2)* had the program's warning on its electronic state: density in vacuum.", "rev-vdW-DF2": 0.16, "r²SCAN+rVV10": 0.19, "optB88-vdW": 0.16, "RPBE": 0.01}], "agreement": {"margin": 0.05, "all methods but RPBE": {"on_each_member's_sign": {"agree": 9, "disagree": 0}, "on_each_pair's_order": {"agree": 29, "disagree": 0, "too_close_to_tell": 7}}, "all methods": {"on_each_member's_sign": {"agree": 7, "disagree": 0, "too_close_to_tell": 2}, "on_each_pair's_order": {"agree": 26, "disagree": 2, "too_close_to_tell": 8}}, "r²SCAN+rVV10 against rev-vdW-DF2": {"on_each_member's_sign": {"agree": 9, "disagree": 0}, "on_each_pair's_order": {"agree": 30, "disagree": 0, "too_close_to_tell": 6}, "mean_difference": 0.0156, "mean_absolute_difference_as_percent_of_the_mean_size": 7.9, "mean_absolute_difference_in_changes_between_members_as_percent_of_their_mean_size": 20.0}, "optB88-vdW against rev-vdW-DF2": {"on_each_member's_sign": {"agree": 9, "disagree": 0}, "on_each_pair's_order": {"agree": 31, "disagree": 0, "too_close_to_tell": 5}, "mean_difference": -0.0133, "mean_absolute_difference_as_percent_of_the_mean_size": 5.7, "mean_absolute_difference_in_changes_between_members_as_percent_of_their_mean_size": 15.0}, "RPBE against rev-vdW-DF2": {"on_each_member's_sign": {"agree": 7, "disagree": 0, "too_close_to_tell": 2}, "on_each_pair's_order": {"agree": 28, "disagree": 2, "too_close_to_tell": 6}, "mean_difference": -0.0622, "mean_absolute_difference_as_percent_of_the_mean_size": 40.8, "mean_absolute_difference_in_changes_between_members_as_percent_of_their_mean_size": 80.6}}}]}